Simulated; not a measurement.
{"formula": "Zr3NbTe8", "space_group": "R-3m", "property": "one free layer's structure and bands, and the energy to peel it off the crystal", "method": {"name": "r²SCAN+rVV10", "program": "dft", "known_error": "In our tests its exfoliation energies lay within the wide scatter of measurements for three crystals and 35% under the one measurement for a fourth, and of gapless layers only graphene has been compared, whose work function it put 0.3 eV too low."}, "notes": ["The layer's values leave out spin–orbit coupling.", "The shortest contact between the crystal's layers is Te–Te.", "The layer was relaxed with about 14 Å of vacuum between its images, keeping its symmetry, and wasn't tested for distortions or unstable vibrations. Its cell is converged to about 0.3% by its stress, with any steps made between relaxations in fixed cells.", "The space group and the ground state are the bulk crystal's, as are the sizes of the errors in the later notes, though their warnings about the method hold for the layer too."], "caution": "Some of these results are doubtful; see the notes after them.", "structure": {"free_layer": {"layer_group_in_its_standard_setting": "p-3m1", "cell": {"a": 7.798, "b": 7.798, "gamma": 120.0}, "columns": ["element", "x", "y", "height_Å"], "atoms": [["Zr", 0.0, 0.5, 0.0], ["Zr", 0.5, 0.0, 0.0], ["Zr", 0.5, 0.5, 0.0], ["Nb", 0.0, 0.0, 0.0], ["Te", 0.3333, 0.6667, -1.819], ["Te", 0.3262, 0.1631, -1.785], ["Te", 0.8369, 0.1631, -1.785], ["Te", 0.8369, 0.6737, -1.785], ["Te", 0.1631, 0.3262, 1.785], ["Te", 0.1631, 0.8369, 1.785], ["Te", 0.6737, 0.8369, 1.785], ["Te", 0.6667, 0.3333, 1.819]], "relaxed_in": "r²SCAN+rVV10"}, "bulk_crystal": {"cell": {"a": 7.784, "c": 21.048}, "sites": [["Zr", "9d", 0.5, 0, 0.5], ["Nb", "3b", 0, 0, 0.5], ["Te", "6c", 0, 0, 0.2533], ["Te", "18h", 0.1631, 0.8369, 0.5851]], "relaxed_in": "r²SCAN+rVV10", "starting_structure": "a calculated one from the Alexandria database"}}, "values": {"exfoliation_energy_meV_per_Å2": 19.7, "exfoliation_energy_meV_per_atom": 86, "exfoliation_energy_from_a_better_stacking_meV_per_Å2": 23.1, "layer_band_gap_eV": 0.0, "layer_states_at_fermi_level_per_eV_per_atom": 0.44, "layer_work_function_eV": 4.9, "layer_magnetic_order": "none", "layer_thickness_between_outermost_nuclei_Å": 3.64, "layer_strain_when_freed_percent": 0.2, "layer_spacing_in_the_crystal_Å": 7.02, "shortest_contact_between_layers_Å": 4.05}, "ground_state": {"method": "r²SCAN+rVV10", "program": "dft", "energy_above_hull_meV_per_atom": 44, "magnetic_order": "none"}, "notes_on_the_results": {"notes": ["By an estimate from runs of rigid layers, the crystal would gain 3.5 meV/Å² by sliding its layers to another stacking.", "The remaining notes are on the crystal's structure and ground state.", "The crystal's relaxation began in space group C2/m with 12 atoms in the primitive cell, and ended within 0.03 Å of the higher symmetry of space group R-3m."]}, "run_times": {"this_property": ["r²SCAN+rVV10 single point, 11 runs (12 atoms): from 12 s (49 k-points, cell with vacuum) to 40 s (490 k-points) on 16 vCPUs (AMD EPYC), summing to 5.7 min.", "r²SCAN+rVV10 single point (12 atoms, 49 k-points, cell with vacuum): 21 s on 4 vCPUs (AMD EPYC).", "r²SCAN+rVV10 relaxation in a fixed cell, 3 runs (12 atoms, 49 k-points, cell with vacuum): from 12 s (4 steps) to 13 s (5 steps) on 16 vCPUs (AMD EPYC), summing to 38 s.", "r²SCAN+rVV10 single point with band energies (12 atoms, 49 k-points, bands at 51 k-points, cell with vacuum): 24 s on 16 vCPUs (AMD EPYC).", "Together these used 1.8 vCPU-hours."]}}